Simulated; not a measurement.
{"formula": "V2W3", "space_group": "P-1", "property": "Bader charges", "method": {"name": "r²SCAN, with Bader's analysis of the density", "program": "our DFT code", "known_error": "In our tests on over 100 crystals, our DFT code's and VASP's mean charges of an element differed by 0.01 e in the median, and by about 0.3 e at most, in perchlorates, where our DFT code's match a calculation with all the electrons."}, "notes": ["Sites are numbered by element in the order of the structure's list, and are given only where an element's atoms differ by 0.05 e or more.", "A Bader charge is not an oxidation state: in a salt it's usually smaller, and in an alloy it also counts how the atoms share the space.", "Our own script averages the atoms' charges, and gives any maximum of the density on a bond between two like atoms of a non-metal or metalloid to those atoms.", "Electrons between the atoms, as in an electride, count as an atom's unless the density has a maximum there.", "The values leave out spin–orbit coupling."], "values": {"mean_charges_e": {"V": 0.73, "W": -0.49}, "charges_of_unlike_sites_e": {"W1": -0.53, "W2": -0.49, "W3": -0.44}, "mean_basin_volumes_Å3": {"V": 10.6, "W": 17.6}}, "structure": {"cell": {"a": 5.12, "b": 5.127, "c": 6.74, "alpha": 69.81, "beta": 78.31, "gamma": 63.36}, "sites": [["V", "2i", 0.0492, 0.252, 0.3978], ["V", "2i", 0.2483, 0.2508, 0.001], ["W", "2i", 0.1482, 0.75, 0.2015], ["W", "2i", 0.3486, 0.7492, 0.8006], ["W", "2i", 0.4494, 0.2477, 0.603]], "relaxed_in": "r²SCAN", "starting_structure": "a calculated one from the Alexandria database"}, "ground_state": {"method": "r²SCAN", "program": "our DFT code", "energy_above_hull_meV_per_atom": 5, "magnetic_order": "none"}, "run_times": {"this_property": ["Our DFT code, r²SCAN single point with Bader charges (10 atoms, 630 k-points): 40 s on 16 vCPUs (AMD EPYC)."]}}